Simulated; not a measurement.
{"material": "amorphous Sc₀.₆Y₀.₄O₁.₅ on monolayer MoS₂", "family": "amorphous insulators on monolayer channels", "design": {"channel": "MoS2", "host": "Sc", "guest": "Y", "share": 0.4, "nitrogen": 0}, "what": "one cell of amorphous Sc₀.₆Y₀.₄O₁.₅", "formula": "Sc24Y16O60", "method": "Quenched from the melt with the learned potential PET-MAD, which also gave the vibrations, and relaxed with its cell in r²SCAN (our DFT code). The gap with vibrations is from one snapshot, so its difference from the gap at rest is noisy. A gap is at Γ. It passes over one filled level for every 20 anions, and up to as many empty ones that are spread over fewer than ten atoms. The optical permittivity is from r²SCAN in VASP.", "check_against_measurements": {"summary": "This method failed its check, against 20 barriers for holes by photoemission on MoS₂ and WS₂ of one or more layers. A change of insulator was 1.31 eV off (root mean square), where 0.5 was allowed and predicting no change gives 1.28. The values were 1.0 eV off, and the worst, one each of TiO₂ and ZnO, 2.5 eV. Three changes of channel on silica were 0.95 eV off, against 0.57. Six conduction edges by internal photoemission were from 0.4 eV too low to 1.4 eV too high. These figures are from before hydrogen was tethered to the anions in the melt. The channel's gap, which the barrier for electrons subtracts, is unchecked, as are the density, the permittivity and the bonds.", "properties": {}}, "caveats": ["By our own rule, a cell is partly crystallised if its cations' strongest Bragg peak is over half a perfect crystal's. Glassy ones have 0.15 to 0.4 of it, and some lie between.", "The hybrid's gaps of these glasses can miss those of real films by about 2 eV either way. Silica's is 9.9 eV against a measured 8.9 (Afanas'ev and Stesmans, 2000)."], "quench_ps": 13.8, "partly_crystallised": true, "density_g_cm3": 4.204, "optical_permittivity_zz": 3.944, "gap_ev": {"r2scan": 4.246, "hse06": 5.321, "dielectric_dependent_pbe0": 6.103, "dielectric_dependent_pbe0_with_vibrations": 5.775}, "cations": {"Sc": {"anions_around": 5.875, "median_bond_angstrom": 2.112}, "Y": {"anions_around": 6.375, "median_bond_angstrom": 2.278}}, "largest_force_left_ev_angstrom": 0.031, "structure_from_learned_potential": {"lattice_angstrom": [[11.124, 0.0, 0.0], [0.0, 11.124, 0.0], [0.0, 0.0, 11.124]], "sites_fractional": [["O", 0.1679, 0.1476, 0.5623], ["Sc", 0.2919, 0.2938, 0.0029], ["Sc", 0.4351, 0.8121, 0.1838], ["Sc", 0.9142, 0.6648, 0.2434], ["O", 0.1733, 0.3863, 0.715], ["O", 0.2182, 0.6385, 0.397], ["O", 0.9425, 0.6418, 0.5461], ["Sc", 0.7137, 0.6797, 0.961], ["Sc", 0.3634, 0.0744, 0.1626], ["Y", 0.574, 0.5638, 0.3188], ["O", 0.6921, 0.2098, 0.1846], ["O", 0.3455, 0.4558, 0.9402], ["Sc", 0.2802, 0.2303, 0.6792], ["Y", 0.0073, 0.56, 0.7106], ["O", 0.864, 0.6442, 0.0676], ["O", 0.3706, 0.2146, 0.8368], ["O", 0.0491, 0.5512, 0.2027], ["O", 0.4546, 0.2116, 0.0553], ["Sc", 0.5516, 0.1914, 0.8775], ["O", 0.5326, 0.4873, 0.1364], ["Y", 0.8017, 0.0153, 0.7988], ["Sc", 0.7514, 0.4442, 0.8083], ["O", 0.9715, 0.9162, 0.8182], ["O", 0.1102, 0.622, 0.881], ["O", 0.1047, 0.3416, 0.0071], ["Y", 0.0146, 0.2841, 0.5284], ["O", 0.2106, 0.8894, 0.8304], ["Y", 0.0767, 0.2273, 0.2105], ["O", 0.7516, 0.8475, 0.9217], ["Sc", 0.2706, 0.531, 0.7983], ["O", 0.5645, 0.7417, 0.0461], ["O", 0.6701, 0.4503, 0.6423], ["Y", 0.099, 0.0019, 0.6797], ["O", 0.7305, 0.9119, 0.3762], ["O", 0.5031, 0.9925, 0.8474], ["O", 0.1529, 0.133, 0.8135], ["O", 0.0053, 0.7964, 0.3342], ["Sc", 0.2501, 0.7721, 0.9723], ["O", 0.636, 0.6388, 0.5128], ["O", 0.7144, 0.9443, 0.63], ["O", 0.1839, 0.6389, 0.6362], ["Y", 0.5888, 0.2933, 0.5448], ["Sc", 0.974, 0.4592, 0.0635], ["O", 0.6313, 0.3774, 0.3578], ["Y", 0.3109, 0.0252, 0.4623], ["O", 0.6612, 0.325, 0.9177], ["Sc", 0.7869, 0.2368, 0.0216], ["O", 0.3888, 0.4686, 0.3722], ["O", 0.1691, 0.3807, 0.437], ["Sc", 0.465, 0.5813, 0.9951], ["O", 0.9127, 0.144, 0.9197], ["O", 0.3542, 0.9112, 0.0248], ["Y", 0.6132, 0.055, 0.3107], ["O", 0.0909, 0.8365, 0.0568], ["O", 0.3304, 0.6694, 0.1113], ["O", 0.3424, 0.0107, 0.6703], ["O", 0.9314, 0.1065, 0.648], ["O", 0.3914, 0.2517, 0.5349], ["O", 0.0119, 0.0573, 0.1534], ["Sc", 0.8012, 0.2911, 0.3232], ["O", 0.6014, 0.1655, 0.7004], ["O", 0.8771, 0.3967, 0.4445], ["O", 0.2664, 0.3406, 0.1889], ["O", 0.2321, 0.1148, 0.0414], ["O", 0.5315, 0.9715, 0.1561], ["Sc", 0.5919, 0.9279, 0.9897], ["Sc", 0.5551, 0.6068, 0.6749], ["Sc", 0.797, 0.5429, 0.4987], ["Y", 0.243, 0.536, 0.2315], ["O", 0.6857, 0.0865, 0.9559], ["Sc", 0.2753, 0.5118, 0.5137], ["Y", 0.8364, 0.0304, 0.4892], ["O", 0.5161, 0.7525, 0.3289], ["Sc", 0.6087, 0.8177, 0.4743], ["O", 0.7117, 0.1689, 0.446], ["Sc", 0.5373, 0.996, 0.6607], ["O", 0.177, 0.8799, 0.5351], ["O", 0.3591, 0.6842, 0.8512], ["Sc", 0.0931, 0.726, 0.481], ["Y", 0.314, 0.7953, 0.6845], ["O", 0.6064, 0.5738, 0.8578], ["Sc", 0.3154, 0.29, 0.3651], ["O", 0.3124, 0.9197, 0.273], ["O", 0.9192, 0.3886, 0.6935], ["O", 0.5034, 0.7914, 0.6415], ["O", 0.455, 0.182, 0.2948], ["O", 0.9492, 0.175, 0.3764], ["O", 0.8772, 0.389, 0.9319], ["Y", 0.1161, 0.9215, 0.2384], ["O", 0.8474, 0.6167, 0.8187], ["O", 0.9025, 0.3278, 0.1654], ["O", 0.5058, 0.9838, 0.4742], ["Sc", 0.3251, 0.0317, 0.8738], ["Y", 0.0634, 0.026, 0.9699], ["Sc", 0.5417, 0.3089, 0.185], ["O", 0.22, 0.1272, 0.3098], ["Y", 0.0185, 0.2853, 0.8328], ["O", 0.7769, 0.5977, 0.324], ["O", 0.3982, 0.5262, 0.654], ["Y", 0.9635, 0.7504, 0.9239]]}, "structure_after_r2scan": {"lattice_angstrom": [[11.146, 0.093, 0.419], [0.093, 11.107, -0.037], [0.419, -0.037, 11.062]], "sites_fractional": [["O", 0.1816, 0.1536, 0.5491], ["Sc", 0.2849, 0.2926, 0.0094], ["Sc", 0.4364, 0.8055, 0.1879], ["Sc", 0.9312, 0.6877, 0.2346], ["O", 0.1809, 0.3855, 0.735], ["O", 0.2426, 0.6279, 0.3902], ["O", 0.9618, 0.6309, 0.5455], ["Sc", 0.7233, 0.685, 0.9547], ["Sc", 0.3588, 0.0743, 0.1622], ["Y", 0.61, 0.5741, 0.3009], ["O", 0.6735, 0.2194, 0.1897], ["O", 0.3449, 0.4576, 0.9565], ["Sc", 0.2829, 0.2281, 0.682], ["Y", 0.0277, 0.5464, 0.7036], ["O", 0.8663, 0.6574, 0.0665], ["O", 0.3611, 0.2163, 0.8456], ["O", 0.0535, 0.5603, 0.1955], ["O", 0.4456, 0.2187, 0.0669], ["Sc", 0.5433, 0.1957, 0.8788], ["O", 0.5437, 0.4872, 0.1341], ["Y", 0.8031, 0.014, 0.7976], ["Sc", 0.7605, 0.4464, 0.805], ["O", 0.974, 0.9158, 0.8175], ["O", 0.123, 0.6171, 0.8733], ["O", 0.0968, 0.341, 0.0156], ["Y", 0.0023, 0.2755, 0.5293], ["O", 0.212, 0.8855, 0.8349], ["Y", 0.0629, 0.2204, 0.2035], ["O", 0.7427, 0.8522, 0.9098], ["Sc", 0.2817, 0.5248, 0.8047], ["O", 0.5673, 0.7393, 0.049], ["O", 0.6839, 0.4633, 0.6421], ["Y", 0.1021, 0.003, 0.6751], ["O", 0.7318, 0.9136, 0.3658], ["O", 0.4999, 0.0015, 0.8428], ["O", 0.1466, 0.1305, 0.8125], ["O", 0.0184, 0.8019, 0.3454], ["Sc", 0.2588, 0.7713, 0.977], ["O", 0.6469, 0.6432, 0.5052], ["O", 0.7123, 0.9555, 0.6319], ["O", 0.201, 0.6299, 0.6296], ["Y", 0.5802, 0.3175, 0.5517], ["Sc", 0.962, 0.4612, 0.0758], ["O", 0.6256, 0.3896, 0.362], ["Y", 0.3135, 0.0115, 0.4524], ["O", 0.6624, 0.3228, 0.9011], ["Sc", 0.7698, 0.2412, 0.0207], ["O", 0.385, 0.4331, 0.3414], ["O", 0.1571, 0.3905, 0.4596], ["Sc", 0.4741, 0.579, 0.9958], ["O", 0.9057, 0.1449, 0.9232], ["O", 0.3617, 0.9093, 0.022], ["Y", 0.61, 0.0579, 0.3049], ["O", 0.0893, 0.8299, 0.0605], ["O", 0.3345, 0.67, 0.1114], ["O", 0.3391, 0.0211, 0.6697], ["O", 0.9339, 0.0971, 0.6358], ["O", 0.38, 0.3013, 0.5431], ["O", 0.996, 0.0498, 0.154], ["Sc", 0.7896, 0.2909, 0.3278], ["O", 0.5759, 0.1808, 0.6932], ["O", 0.8639, 0.3887, 0.4529], ["O", 0.2427, 0.325, 0.1979], ["O", 0.2235, 0.1067, 0.0428], ["O", 0.526, 0.9703, 0.1573], ["Sc", 0.58, 0.928, 0.9835], ["Sc", 0.5637, 0.6141, 0.677], ["Sc", 0.8101, 0.5499, 0.4985], ["Y", 0.2453, 0.5258, 0.2251], ["O", 0.6743, 0.0896, 0.9534], ["Sc", 0.2986, 0.4956, 0.509], ["Y", 0.8292, 0.0311, 0.4807], ["O", 0.5195, 0.7475, 0.3288], ["Sc", 0.6065, 0.8181, 0.4674], ["O", 0.6967, 0.1703, 0.4459], ["Sc", 0.5348, 0.0069, 0.6564], ["O", 0.1895, 0.8701, 0.5416], ["O", 0.37, 0.6801, 0.8488], ["Sc", 0.1122, 0.7172, 0.4769], ["Y", 0.3161, 0.7874, 0.683], ["O", 0.6172, 0.5789, 0.8574], ["Sc", 0.2824, 0.2738, 0.3783], ["O", 0.309, 0.912, 0.2748], ["O", 0.926, 0.3796, 0.6997], ["O", 0.5067, 0.7955, 0.6395], ["O", 0.4325, 0.1663, 0.3117], ["O", 0.9401, 0.1743, 0.3741], ["O", 0.87, 0.3968, 0.9431], ["Y", 0.1169, 0.9292, 0.2369], ["O", 0.8638, 0.6167, 0.8171], ["O", 0.8915, 0.3269, 0.1712], ["O", 0.5049, 0.9801, 0.4708], ["Sc", 0.3198, 0.0313, 0.8723], ["Y", 0.0538, 0.021, 0.9694], ["Sc", 0.5148, 0.3216, 0.2133], ["O", 0.2003, 0.1121, 0.3048], ["Y", 0.0202, 0.2883, 0.8452], ["O", 0.8027, 0.599, 0.3176], ["O", 0.4169, 0.5253, 0.6491], ["Y", 0.9792, 0.7445, 0.917]]}, "run_times": ["r²SCAN and HSE06 on the channel in our DFT code, 2 runs (3 to 12 atoms): 8 to 30 s each on 16 vCPUs (AMD EPYC, Intel Xeon).", "melt, quench and vibrations of the glass with PET-MAD, 6 runs (100 atoms): 2,386 to 2,491 s each on 4 vCPUs (AMD EPYC).", "r²SCAN relaxation of the glass in our DFT code, 6 runs (100 atoms): 140 to 402 s each on 16 vCPUs (AMD EPYC, Intel Xeon).", "levels of the glass in our DFT code, once with HSE06 and twice with dielectric-dependent PBE0, 6 runs (100 atoms): 221 to 456 s each on 16 vCPUs (AMD EPYC, Intel Xeon).", "melt and quench of the film with PET-MAD, 16 runs (127 atoms): 1,159 to 7,554 s each on 4 vCPUs (AMD EPYC, Intel Xeon).", "relaxation of the sheet on the film with PET-MAD and D3, 16 runs (163 atoms): 347 to 991 s each on 4 vCPUs (AMD EPYC, Intel Xeon).", "r²SCAN+rVV10 relaxation of the stack in our DFT code, 16 runs (163 atoms): 68 to 150 s each on 16 vCPUs (AMD EPYC, Intel Xeon)."]}